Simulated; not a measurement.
{"reaction": "[Sn(C₂O₄)(H₂O)₂] + C₂O₄²⁻ ⇌ [Sn(C₂O₄)₂]²⁻ + 2 H₂O", "what": "Binding of C₂O₄²⁻, to give Sn(II) with 2 × oxalate, at a net charge of −2", "ligand": {"name": "oxalate", "as_a_neutral_molecule": "C₂H₂O₄", "SMILES_without_its_movable_protons,_and_with_its_donors_numbered": "[O-:1]C(=[O:2])C([O-:3])=[O:4]"}, "about": "An equilibrium in water at 25 °C and infinite dilution, of the sort that decides what wet etches, cleans and polishes dissolve and keep in solution. A complex here has one central atom, and is given in its lowest form found, with whatever number of bound waters that has. Ions and ligands are crossed to fill series, so many of these species would really precipitate, polymerise or react further, or form too slowly to be seen, and none of that is considered.", "series": ["Binding of C₂O₄²⁻, to give M(II) with 2 × oxalate, at a net charge of −2", "Binding of L, with a charge of −2, to give Sn(II) with 2 × L, at a net charge of −2", "Binding of C₂O₄²⁻, to give Sn(II) with n × oxalate, at a net charge of +2 − 2n"], "method": {"solvent": "There are two models of the water, both inside a continuum. The fuller one gives each solute 12 explicit outer waters, beyond any that are bound to its centre. The other has no outer waters. The continuum has no hydrogen bonds, and hydrates small or highly charged ions too weakly, so without outer waters a reaction that neutralises charge is often too favourable by many powers of ten.", "structures": "The learned potential OrbMol-v2, with a cheap continuum and corrections from DFT, searched the number of bound waters, the donors, the protons' places, the shape and the conformation. The lowest forms were then relaxed in B3LYP-D4 by PySCF, in C-PCM water with SMD's radii, with def2-SVP on H to F, def2-TZVP on heavier atoms (less the main groups' f functions), and diffuse functions on N, chalcogens and halogens. They were ranked by their free energy in ωB97M-V, the main method, less 8 kJ/mol for each bound water, which is our estimate of its gain from outer waters. The lowest was given outer waters, as were any close second and any likely form with one or two more bound waters, which may last only among outer ones. The lowest of those was then taken, by that method and the potential's vibrations, or by DFT's own where those were in doubt. It's used in every method. The model with no outer waters uses the form from which that cluster was begun, which needn't be its own lowest. Except under its clusters, a species is described below as it is with no outer waters.", "outer_waters": "The learned potential searched about 250 arrangements of the outer waters on that form, and B3LYP-D4 relaxed the whole of the likeliest cluster in which the solute keeps its protons and ligands. Its vibrations are from one-sided differences of DFT's forces, less the potential's estimate of their anharmonic error. A solute X has the chemical potential of X(H₂O)₁₂, less that of (H₂O)₁₂ at a twelfth of the liquid's concentration. One minimum so stands for the liquid's many arrangements. Bound waters may come off as it relaxes, which leaves more than 12 outer ones, and those further ones are subtracted at water's own chemical potential. The solute's conformation isn't searched again among the waters, so it may keep an inner hydrogen bond that they would really open. A free ligand, or an ion with only water's ligands, usually has the mean of two or three independent searches. Any CCSD(T) value with outer waters is ωB97M-V's, plus what CCSD(T) changes in the reaction without them, in which each proton is for this counted as H₃O⁺ less H₂O. There is none if a species has another form among the waters.", "free_energies": "All methods share the terms for nuclear motion: a rigid rotor with B3LYP-D4's unscaled harmonic vibrations, from differences of its forces, with Grimme's free-rotor entropy for modes under about 100 cm⁻¹. Small imaginary wavenumbers, which waters' nearly free turns often give, count as real. The terms include the spin's multiplicity and the symmetry number, which for a complex and its clusters is that of its donors on the nearest ideal polyhedron, halved if it's chiral and its ligand isn't. A linear complex has the whole molecule's, if that is larger. Other forms, conformers and orbital degeneracy aren't counted. Solutes are at 1 mol/L, and water is the pure liquid.", "energies": "Final energies are single points by PySCF, in the def2-TZVPD basis with density fitting, in SMD's continuum of water at 25 °C, with SMD18's radii for Br and I and at least 2 Å for each metal. Elements past Kr have def2's scalar-relativistic core potentials, and there is no other relativity, no spin–orbit coupling and no counterpoise correction. The second continuum is C-PCM, with 1.2 times the van der Waals radii (1.32 Å for H, and at least 2.4 Å for metals) and no surface tensions. The values in a vacuum are on the same structures. There most ions with two or more negative charges don't bind their last electrons, which only the basis holds in. CCSD(T) is a composite estimate of its basis limit in a vacuum, with ωB97M-V's solvation energy added: Hartree–Fock in quadruple zeta, MP2's correlation extrapolated from triple and quadruple zeta (both by PySCF), and Psi4's DLPNO-CCSD(T) less its local MP2 in triple zeta, with its normal cut-offs, but for a tight one on pairs and looser ones on triples. The bases are jun-cc-pV(n+d)Z for H, B to F and Al to Cl, cc-pwCVnZ for the d block, and aug-cc-pwCVnZ less its highest diffuse shell for the heavier p block, with core potentials from Cu on. The d block's outer cores and the heavier p block's d shells are correlated, and other cores are frozen. On 14 small reactions of ours, the local approximation was 0.014 eV (0.6% of their mean size) from canonical CCSD(T) on average, and at most 0.04 eV (3%), and bound every complex a little too weakly.", "water": "With outer waters, a water molecule's chemical potential is the step from (H₂O)₁₂ to (H₂O)₁₃, by the means of about 16 searches of each. Without them, it's that of one molecule in the continuum, at 55.34 mol/L.", "properties": "Charges, spins and Wiberg's bond orders are of ωB97M-V's orbitals in SMD, in intrinsic atomic orbitals that are built on the free atoms' Hartree–Fock orbitals. The frontier levels are that calculation's too, where the lowest empty one is often a diffuse state, and the dipole is about the centre of mass.", "tests": "Of 464 species that were searched again with twice the starts, 13 came out over 14 kJ/mol lower with outer waters, which is 2.5 powers of ten in a constant, and 13 as much higher. The largest fall was 25 kJ/mol. Of 925 searches of outer waters on ions that had several, 1 ended over 25 kJ/mol above their middle one, or the lower of two. Such a stray is left out, but wouldn't be noticed in a complex with a ligand, which nearly always has only one. In 189 reactions with no outer waters, ωB97M-V/def2-QZVPPD was 2.9 kJ/mol from the main method on average (4.2% of their free energies' mean size). In 189 reactions with no outer waters, ωB97M-V by Psi4 was 0.9 kJ/mol from the main method on average (1.3% of their free energies' mean size).", "runs": "The runs below include those on rival forms, whose warnings needn't apply to the forms that are used."}, "results": [{"model": "with 12 outer waters", "equation": "[Sn(C₂O₄)(H₂O)₂] + C₂O₄²⁻ ⇌ [Sn(C₂O₄)₂]²⁻ + 2 H₂O", "known_error": "Against 553 binding constants that were measured, or follow from measured constants, ωB97M-V's values with 12 outer waters were 2.5 powers of ten off on average (50% of their mean size), with a mean error of +1.8. The other methods' average misses were: PBE0-D3(BJ) 3.3, r²SCAN-D4 2.9, CCSD(T) 2.5 (on 131). Between like-charged cases that differ only in the ion or the ligand, the 2741 changes were off by 67% of their measured mean size, and 92% of the 1754 of a power of ten or more had the right sign. Within one oxidation state, the 2708 changes were off by 67% of their measured mean size, and 92% of the 1736 of a power of ten or more had the right sign. The check of ωB97M-V, whose marks were 2 powers of ten, 50% and 85%, was missed. For the 172 with a ligand that we class, like this one, as binding by two donors, the mean error was +2.3, with a standard deviation of 1.8. For the 9 with this case's charges, the mean error was +1.2, with a standard deviation of 2.5. For the 15 with this ion, the mean error was +0.1, with a standard deviation of 3.9. For the 9 with this ligand, the mean error was +1.9, with a standard deviation of 1.5.", "scatter": "Independent searches of one solute's outer waters scatter by about 6 kJ/mol, which here is a standard deviation of about 1.5 in the value.", "log₁₀ K of binding": {"ωB97M-V": 8.4, "PBE0-D3(BJ)": 7.9, "r²SCAN-D4": 8.6, "CCSD(T)": 9.3}, "agreement": "The 4 methods agree in sign, and span 1.4, or 17% of ωB97M-V's value. They share the structures and the model of the water, whose errors aren't in that spread."}, {"model": "with no outer waters", "equation": "[Sn(C₂O₄)(H₂O)₂] + C₂O₄²⁻ ⇌ [Sn(C₂O₄)₂]²⁻ + 2 H₂O", "known_error": "Against 553 binding constants that were measured, or follow from measured constants, ωB97M-V's values with no outer waters were 9.3 powers of ten off on average (185% of their mean size), with a mean error of +9.3. The other methods' average misses were: PBE0-D3(BJ) 10.0, r²SCAN-D4 10.1, LC-ωPBE-D3(BJ) 10.4, CCSD(T) 9.1 (on 188). Between like-charged cases that differ only in the ion or the ligand, the 2741 changes were off by 121% of their measured mean size, and 93% of the 1754 of a power of ten or more had the right sign. Within one oxidation state, the 2708 changes were off by 120% of their measured mean size, and 93% of the 1736 of a power of ten or more had the right sign. The check of ωB97M-V, whose marks were 2 powers of ten, 50% and 85%, was missed. For the 172 with a ligand that we class, like this one, as binding by two donors, the mean error was +9.8, with a standard deviation of 4.6. For the 9 with this case's charges, the mean error was +9.2, with a standard deviation of 4.6. For the 15 with this ion, the mean error was +10.8, with a standard deviation of 7.8. For the 9 with this ligand, the mean error was +8.8, with a standard deviation of 1.9.", "log₁₀ K of binding": {"ωB97M-V": 12.8, "PBE0-D3(BJ)": 12.2, "r²SCAN-D4": 13.0, "LC-ωPBE-D3(BJ)": 12.9, "CCSD(T)": 13.7}, "agreement": "The 5 methods agree in sign, and span 1.5, or 12% of ωB97M-V's value. They share the structures and the model of the water, whose errors aren't in that spread.", "in_another_continuum": {"ωB97M-V in C-PCM": 19.1}}], "free_energy's_parts_kJ_per_mol": {"ωB97M-V energy in a vacuum": -395.7, "ωB97M-V SMD solvation": 325.4, "B3LYP-D4 nuclear motion, with spin and symmetry": -2.7, "total with no outer waters": -73.0, "ωB97M-V change to the model with outer waters": 24.8, "total with 12 outer waters": -48.2}, "species": [{"species": "[Sn(C₂O₄)(H₂O)₂]", "spin": "singlet", "coordination_number": 4, "shape": "distorted seesaw", "opposite_each_other": ["H₂O and H₂O"], "bonds_to_the_centre": [{"donor": "carboxyl O of C₂O₄", "B3LYP-D4_lengths_Å": [2.194, 2.201], "ωB97M-V_bond_orders": [0.43, 0.42]}, {"donor": "H₂O", "B3LYP-D4_lengths_Å": [2.502, 2.513], "ωB97M-V_bond_orders": [0.24, 0.24]}], "ωB97M-V_charges_e": {"Sn": 1.21, "C₂O₄": -1.47, "H₂O, on average": 0.13}, "most_positive_proton": {"on": "O", "ωB97M-V_charge_e": 0.43, "B3LYP-D4_bond_length_Å": 0.972}, "ωB97M-V_levels_eV": {"highest filled": -10.072, "lowest empty": 0.564}, "ωB97M-V_dipole_D": 15.83, "ωB97M-V_SMD_solvation_energy_kJ_per_mol": -191.6, "CCSD_T1_diagnostic": 0.0166, "B3LYP-D4_zero_point_energy_kJ_per_mol": 191.6, "symmetry_number": 2, "searched": {"relaxations by the learned potential": 220, "constitutions ranked by DFT": 31, "forms that DFT began to relax": 9}, "other_forms": [{"form": "[Sn(C₂O₄)(H₂O)₃]", "spin": "singlet", "shape": "square pyramidal", "donors": {"carboxyl O of C₂O₄": 2, "H₂O": 3}, "free_energy_above_it_with_no_outer_waters_kJ_per_mol": {"ωB97M-V": 7.3, "PBE0-D3(BJ)": 8.4, "r²SCAN-D4": 4.8, "LC-ωPBE-D3(BJ)": 11.3}}, {"form": "[Sn(C₂O₄)(H₂O)]", "spin": "singlet", "shape": "trigonal pyramidal", "donors": {"carboxyl O of C₂O₄": 2, "H₂O": 1}, "free_energy_above_it_with_no_outer_waters_kJ_per_mol": {"ωB97M-V": 4.3, "PBE0-D3(BJ)": 3.0, "r²SCAN-D4": 6.0, "LC-ωPBE-D3(BJ)": 1.6}}], "forms_compared_with_outer_waters": {"about": "Each is from its own search, and as DFT left it. Their free energies are by ωB97M-V and the learned potential's vibrations, and are unsure by about 10 kJ/mol. ", "forms": [{"form": "[Sn(C₂O₄)(H₂O)₂]", "spin": "singlet", "shape": "seesaw", "donors": {"carboxyl O of C₂O₄": 2, "H₂O": 2}, "free_energy_kJ_per_mol": 0}, {"form": "[Sn(C₂O₄)(H₂O)₃]", "spin": "singlet", "shape": "square pyramidal", "donors": {"carboxyl O of C₂O₄": 2, "H₂O": 3}, "free_energy_kJ_per_mol": 12}]}, "its_clusters_with_outer_waters": [{"hydrogen_bonds_given_to_the_outer_waters": 4, "hydrogen_bonds_taken_from_them": 4, "ωB97M-V_charge_on_them_e": 0.07, "B3LYP-D4_bonds_to_the_centre_Å": {"carboxyl O of C₂O₄": [2.218, 2.218], "H₂O": [2.418, 2.456]}, "ωB97M-V_chemical_potential_less_that_with_no_outer_waters_kJ_per_mol": 3.6}]}, {"species": "C₂O₄²⁻", "spin": "singlet", "ωB97M-V_most_negative_donor's_charge_e": -0.78, "ωB97M-V_levels_eV": {"highest filled": -8.676, "lowest empty": 1.176}, "ωB97M-V_dipole_D": 0.0, "ωB97M-V_SMD_solvation_energy_kJ_per_mol": -932.7, "CCSD_T1_diagnostic": 0.0196, "B3LYP-D4_zero_point_energy_kJ_per_mol": 61.3, "symmetry_number": 4, "searched": {"relaxations by the learned potential": 176, "constitutions ranked by DFT": 1, "forms that DFT began to relax": 2}, "its_clusters_with_outer_waters": [{"hydrogen_bonds_given_to_the_outer_waters": 0, "hydrogen_bonds_taken_from_them": 8, "ωB97M-V_charge_on_them_e": -0.58, "ωB97M-V_chemical_potential_less_that_with_no_outer_waters_kJ_per_mol": -24.8}, {"hydrogen_bonds_given_to_the_outer_waters": 0, "hydrogen_bonds_taken_from_them": 8, "ωB97M-V_charge_on_them_e": -0.53, "ωB97M-V_chemical_potential_less_that_with_no_outer_waters_kJ_per_mol": -19.6}, {"hydrogen_bonds_given_to_the_outer_waters": 0, "hydrogen_bonds_taken_from_them": 8, "ωB97M-V_charge_on_them_e": -0.59, "ωB97M-V_chemical_potential_less_that_with_no_outer_waters_kJ_per_mol": -25.5}]}, {"species": "[Sn(C₂O₄)₂]²⁻", "spin": "singlet", "coordination_number": 4, "shape": "distorted seesaw", "bonds_to_the_centre": [{"donor": "carboxyl O of C₂O₄", "B3LYP-D4_lengths_Å": [2.219, 2.219, 2.338, 2.339], "ωB97M-V_bond_orders": [0.4, 0.4, 0.31, 0.31]}], "ωB97M-V_charges_e": {"Sn": 1.12, "C₂O₄, on average": -1.56}, "ωB97M-V_levels_eV": {"highest filled": -9.18, "lowest empty": 0.804}, "ωB97M-V_dipole_D": 14.86, "ωB97M-V_SMD_solvation_energy_kJ_per_mol": -737.3, "CCSD_T1_diagnostic": 0.0186, "B3LYP-D4_zero_point_energy_kJ_per_mol": 134.2, "symmetry_number": 1.0, "searched": {"relaxations by the learned potential": 308, "constitutions ranked by DFT": 31, "forms that DFT began to relax": 9}, "B3LYP-D4_harmonic_wavenumbers_cm⁻¹": "30 42 49 85 109 135 166 175 192 222 237 346 347 490 492 493 496 578 579 769 769 857 858 891 895 1312 1313 1415 1427 1656 1658 1669 1680", "B3LYP-D4_atoms_Å": "Sn 0.000 0.000 0.000; O 2.007 0.365 -0.873; C 3.009 -0.362 -0.523; O 4.153 -0.241 -0.967; C 2.707 -1.471 0.545; O 1.496 -1.530 0.943; O 3.633 -2.202 0.919; O 0.581 1.037 1.873; C 0.596 2.322 1.926; O 0.887 2.981 2.926; C 0.206 3.064 0.598; O -0.073 2.304 -0.389; O 0.190 4.301 0.592", "forms_compared_with_outer_waters": {"about": "Each is from its own search, and as DFT left it. Their free energies are by ωB97M-V and the learned potential's vibrations, and are unsure by about 10 kJ/mol. ", "forms": [{"form": "[Sn(C₂O₄)₂]²⁻", "spin": "singlet", "shape": "pyramidal, with the ion at the apex", "donors": {"carboxyl O of C₂O₄": 4}, "free_energy_kJ_per_mol": 0}, {"form": "[Sn(C₂O₄)₂(H₂O)]²⁻", "spin": "singlet", "shape": "square pyramidal", "donors": {"carboxyl O of C₂O₄": 4, "H₂O": 1}, "free_energy_kJ_per_mol": 39}]}, "its_clusters_with_outer_waters": [{"hydrogen_bonds_given_to_the_outer_waters": 0, "hydrogen_bonds_taken_from_them": 8, "ωB97M-V_charge_on_them_e": -0.4, "B3LYP-D4_bonds_to_the_centre_Å": {"carboxyl O of C₂O₄": [2.215, 2.233, 2.352, 2.363]}, "ωB97M-V_chemical_potential_less_that_with_no_outer_waters_kJ_per_mol": -13.0}], "the_first_cluster's_B3LYP-D4_atoms_Å": "Sn 0.000 0.000 0.000; O 2.017 0.562 -1.071; C 3.070 0.555 -0.349; O 4.186 0.963 -0.693; C 2.876 -0.006 1.098; O 1.666 -0.253 1.438; O 3.858 -0.172 1.829; O -0.868 0.857 2.023; C -0.932 2.124 2.140; O -1.377 2.753 3.110; C -0.380 2.928 0.922; O -0.011 2.231 -0.081; O -0.311 4.164 0.977; O 1.127 5.137 3.247; H 1.011 4.639 4.089; H 0.415 4.837 2.649; O -0.973 2.520 -2.838; H -0.008 2.583 -3.019; H -0.988 2.503 -1.865; O 4.082 3.811 -0.074; H 3.249 4.172 -0.453; H 4.172 2.916 -0.452; O 1.195 3.689 5.636; H 1.990 3.139 5.411; H 0.450 3.050 5.716; O 2.830 3.109 2.315; H 3.339 3.368 1.514; H 2.288 3.894 2.553; O 0.126 -0.408 4.385; H -0.211 0.280 4.998; H -0.183 -0.086 3.514; O 3.418 2.289 4.853; H 3.244 1.318 4.817; H 3.347 2.573 3.910; O 1.822 2.727 -2.873; H 1.785 3.487 -2.253; H 1.952 1.947 -2.292; O -0.906 1.879 5.633; H -1.240 2.159 4.744; H -1.662 1.939 6.236; O 1.637 4.816 -0.970; H 1.591 5.754 -1.208; H 0.916 4.668 -0.315; O 2.905 -0.413 4.501; H 1.921 -0.429 4.427; H 3.229 -0.425 3.573; O 1.548 5.079 7.976; H 1.435 4.550 7.148; H 1.943 4.462 8.608"}], "run_times": ["a search by a learned potential (OrbMol-v2, with a cheap continuum), with single points and forces by B3LYP-D4 in C-PCM water in PySCF, 2 runs (19 to 22 atoms): 298 to 533 s each on 16 vCPUs (AMD EPYC).", "relaxation of the likeliest forms by B3LYP-D4 in C-PCM water, in PySCF, 2 runs (19 to 22 atoms): 528 to 641 s each on 8 vCPUs (AMD EPYC).", "a search by a learned potential (OrbMol-v2, with a cheap continuum), with single points by B3LYP-D4 in C-PCM water in PySCF, 2 runs (3 to 6 atoms): 18 to 52 s each on 8 vCPUs (AMD EPYC).", "relaxation of the likeliest forms by B3LYP-D4 in C-PCM water, in PySCF, 2 runs (3 to 6 atoms): 17 to 27 s each on 4 vCPUs (AMD EPYC).", "vibrations by B3LYP-D4 in C-PCM water, in PySCF, 3 runs (3 to 10 atoms): 5 to 260 s each on 4 vCPUs (AMD EPYC, Intel Xeon).", "def2-TZVPD single points in PySCF, in four functionals in SMD water, and in ωB97M-V also in C-PCM and a vacuum, 7 runs (3 to 16 atoms): 11 to 515 s each on 4 vCPUs (AMD EPYC, Intel Xeon).", "vibrations by B3LYP-D4 in C-PCM water, in PySCF, 3 runs (13 to 16 atoms): 151 to 301 s each on 16 vCPUs (AMD EPYC).", "a search of outer waters by a learned potential (OrbMol-v2, with a cheap continuum), 7 runs (42 to 52 atoms): 415 to 1,196 s each on 32 vCPUs (AMD EPYC, Intel Xeon).", "relaxation with outer waters by B3LYP-D4 in C-PCM water, in PySCF, 7 runs (42 to 52 atoms): 591 to 2,362 s each on 16 vCPUs (AMD EPYC, Intel Xeon).", "def2-TZVPD single points in PySCF, in three functionals in SMD water, 3 runs (49 to 52 atoms): 708 to 1,200 s each on 32 vCPUs (AMD EPYC).", "def2-TZVPD single points in PySCF, in three functionals in SMD water, 4 runs (42 to 49 atoms): 539 to 855 s each on 16 vCPUs (AMD EPYC).", "vibrations with outer waters by B3LYP-D4 in C-PCM water, in PySCF, 7 runs (42 to 49 atoms): 1,340 to 2,746 s each on 32 vCPUs (AMD EPYC, Intel Xeon).", "a search for forms with more bound waters by a learned potential (OrbMol-v2, with a cheap continuum), with single points by B3LYP-D4 in C-PCM water in PySCF (16 atoms): 36 s on 8 vCPUs (AMD EPYC)."]}